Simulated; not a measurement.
{"formula": "CdZn3O4", "space_group": "P3m1", "property": "relaxed structure and formation energy", "method": {"name": "r²SCAN", "program": "dft", "known_error": "On oxides and halides in our tests, it missed measured formation enthalpies by 0.07 eV per atom and volumes by 1% on average. Its competing phases and elements may have used any of our builds. Put on one zero, their energies agreed within 0.13 meV per atom in nine of ten, but about one magnetic run in fifty ended in another state."}, "notes": ["A learned potential took the relaxation's first steps, and DFT finished it. No distortion of lower symmetry was looked for, except any that an order of spins or orbitals brings, so the crystal may be unstable against one.", "The hull is built from a list of measured and predicted phases of these elements, in the same method. Most of those were relaxed by a learned potential and then loosely by DFT, which in a few left the potential's cell as it was.", "A label such as Zn1 counts that element's sites, in the structure's order.", "The formation energy is relative to hcp Cd, hcp Zn and O₂ molecules.", "The relaxed crystal is itself among the listed phases, one from the Materials Project.", "The gap of an oxide of Zn, Cd, In or tetravalent Sn in r²SCAN is often half the real one."], "caution": "Some of these results are doubtful; see the notes after them.", "structure": {"cell": {"a": 3.299, "c": 10.877}, "sites": [["Cd", "1a", 0, 0, 0], ["Zn", "1a", 0, 0, 0.4951], ["Zn", "1b", "1/3", "2/3", 0.2587], ["Zn", "1b", "1/3", "2/3", 0.7311], ["O", "1a", 0, 0, 0.2029], ["O", "1a", 0, 0, 0.6755], ["O", "1b", "1/3", "2/3", 0.4393], ["O", "1b", "1/3", "2/3", 0.9098]], "relaxed_in": "r²SCAN", "before_relaxation": {"source": "a calculated one from the Materials Project", "space_group": "P3m1", "cell": {"a": 3.364, "c": 11.024}, "sites": [["Cd", "1a", 0, 0, 0], ["Zn", "1a", 0, 0, 0.4952], ["Zn", "1b", "1/3", "2/3", 0.2585], ["Zn", "1b", "1/3", "2/3", 0.7317], ["O", "1a", 0, 0, 0.2036], ["O", "1a", 0, 0, 0.6766], ["O", "1b", "1/3", "2/3", 0.4403], ["O", "1b", "1/3", "2/3", 0.9115]]}}, "values": {"formation_energy_eV_per_atom": -1.485, "energy_above_hull_meV_per_atom": 56, "cohesive_energy_eV_per_atom": 3.59, "band_gap_eV": 0.59, "gap_is_direct": true, "least_direct_gap_eV": 0.59, "density_g_per_cm3": 6.04, "volume_Å3_per_atom": 12.81, "magnetic_order": "none", "dimensions_of_bonding": 3, "is_polar": true, "nearest_neighbours_Å": {"Zn–O": 1.94, "Cd–O": 2.14}, "neighbours": {"Cd": "4 O (3 at 2.14 and 1 at 2.21 Å) [CdO₄ tetrahedron, angles 101 to 117°]", "Zn1, Zn2 and Zn3": "4 O at 1.94 to 2.00 Å [ZnO₄ tetrahedron]", "O1": "3 Zn at 2.00 Å and 1 Cd at 2.21 Å", "O2 and O3": "4 Zn at 1.96 to 2.00 Å", "O4": "1 Zn at 1.94 Å and 3 Cd at 2.14 Å"}, "shortest_distances_of_other_pairs_Å": {"Zn–Zn": 3.2, "Cd–Cd": 3.3, "Cd–Zn": 3.4}, "lowest_mixture_of_other_formulas": [{"formula": "ZnO", "space_group": "P6_3mc", "share_of_atoms": 0.75, "formation_energy_eV_per_atom": -1.636, "structure_is_from": "the Materials Project"}, {"formula": "CdO", "space_group": "Fm-3m", "share_of_atoms": 0.25, "formation_energy_eV_per_atom": -1.257, "structure_is_from": "the Materials Project"}], "energy_above_that_mixture_meV_per_atom": 56}, "measured": ["Measured on Zn3CdO4 (alloy, P63mc): band gap 2.46 eV (film, near-band-edge luminescence)."], "notes_on_the_results": {"notes": ["With a gap as narrow as this crystal's, r²SCAN can put the wrong valley lowest, as it does in Ge.", "Through its 4 O, Cd shares corners with 6 Cd (Cd–O–Cd 101°) and 6 Zn. Through its 4 O, Zn1 shares corners with 12 Zn (Zn–O–Zn 108 to 111°). Through their 4 O, Zn2 and Zn3 each share corners with 3 Cd and 9 Zn (Zn–O–Zn 108 to 111°).", "Another structure of this formula, one from Alexandria in space group Pmn2_1, lies 31 meV per atom below the crystal. That structure has a formation energy of −1.516 eV per atom and 12.8 Å³ per atom, and is listed with 16 atoms in its primitive cell. On its own mesh of k-points, that structure's gap is 0.8 eV in r²SCAN (a full calculation, which looks between those k-points, may find it up to 1 eV narrower, or closed).", "No moments survive from a start with parallel spins.", "The band gap is direct, at Γ."]}, "run_times": {"relaxation_and_ground_state": ["r²SCAN single point, 3 runs (8 atoms): from 8 s (576 k-points) to 13 s (484 k-points) on 4 vCPUs (Intel Xeon), summing to 30 s.", "r²SCAN relaxation (8 atoms, 225 k-points, 4 steps): 11 s on 4 vCPUs (AMD EPYC 9R45).", "r²SCAN single point with band energies (8 atoms, 225 k-points, bands at 155 k-points): 13 s on 16 vCPUs (Intel Xeon).", "r²SCAN single point with band energies (8 atoms, 225 k-points, bands at 4 k-points): 13 s on 4 vCPUs (Intel Xeon Platinum 8124M).", "Together these used 7.1 vCPU-minutes."]}}